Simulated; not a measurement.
{"film": "amorphous In–Ga–Zn oxide (In:Ga:Zn = 4:2:3)", "defect": "an oxygen vacancy", "method": "Plane-wave PAW DFT in VASP 6.6.1, with the potentials In_d, Ga_d_GW, Zn, O and H, at 450 eV, in a periodic amorphous cell of about 72 metal atoms, made self-consistent at the one k-point (¼, ¼, ¼). Each run begins with a rough one in PBEsol, which in a charged cell gives a BRMIX warning, as it starts from neutral atoms. Every run is a single point at a structure that r²SCAN relaxed in our DFT code, in a cell that a learned potential had quenched. A defect's structure is a minimum from a search about one site. It needn't be the lowest there, nor its charge the stable one. The cell has one defect for about 100 O, and a uniform background cancels any charge. Its O are matched to the perfect film's by the least movement, which also names any vacant site, and a distance from the defect is from the nearest of that site and its H. r²SCAN and LAK are meta-GGAs, and HSE06 is a screened hybrid. A shift is a core electron's binding energy, as XPS sees it, less its element's mean in the perfect cell. An initial-state shift has no hole, and is that of the depth of r²SCAN's 1s level, for the metals too. A shift with the hole comes from the cost in total energy of taking an electron from one atom's O 1s, In 3d, Ga 2p or Zn 2p shell and out of the cell, while the valence electrons relax, without spin, and the atoms and the other core electrons are held. That cost less the 1s level's depth is set against its mean over eight O, or two atoms of that metal, drawn at random from the perfect cell, and the difference is added to the initial-state shift. A defect's cell is aligned with the perfect one on the levels of the half of the atoms that lie furthest from the defect. The atoms described are any hydroxyl's O, the nearest metal to any H on metal and, where electrons are trapped, the nearby metal or pair of metals whose spheres gain most s electrons in r²SCAN. Beside an H, those must also match the metals that hold the electrons in our DFT code. If that leaves no O or no metal, the most changed one is added, which is that within 4 Å whose 1s level the defect moves most, up or down. In, Ga and Zn count as bonded to O within 2.65, 2.35 and 2.5 Å, and to H within 2.45, 2.2 and 2.25, and H to O within 1.3.", "film's_making": "The film is modelled by 6 cubic, periodic and stoichiometric cells of 168 atoms, with no surface and no hydrogen of their own. A learned potential cooled each from a melt, at 10 K/ps from 1,900 to 700 K, at no pressure. 2 more of this film's cells were dropped for beginning to crystallise. r²SCAN relaxed the cells to zero pressure, though a cube keeps a shear stress of about 1 GPa, and aged them: it put a vacancy (neutral, and +2) or a proton at each O, or a hydride beside each metal atom, relaxed, undid that and relaxed again, and kept any form that was over 0.04 eV lower with no O–O or metal–metal bond. A wider search can still find lower ones. A sputtered or ALD film isn't made so, and its structure may differ.", "known_errors": "An initial-state shift can have the wrong sign beside a defect: in our first 450 or so defects, r²SCAN's hole added 0.4 to 1.0 eV at a hydroxyl, and took 0.3 to 1.0 eV from a metal with trapped electrons, 0.2 ± 0.1 from a hydride's metal and 0.1 ± 0.2 from an O beside a vacancy. Beside a charged defect that was alone, with no free carriers, the shifts would be roughly 0.2 eV higher for each positive charge and lower for each negative one, which can be 100% of them, and that isn't added. The few drawn atoms leave the zero of the shifts with a hole unsure by about 0.04 eV, or 8% of a shift of 0.5 eV. In five defects' cells, a cutoff of 600 eV or four k-points moved r²SCAN's shifts by at most 0.01 eV, or 2% of their mean size. Between gases, such shifts were within about 5% of those of PySCF with all electrons, though each metal had only two or three gases. No larger cell was tried, and no second code has repeated a film.", "lab_check": "Against hydroxyls' measured O 1s shifts in eight crystalline hydroxides and oxyhydroxides, r²SCAN's were 14% (0.16 eV) off on average, mostly too small, which passes our bar of 25%. LAK's and HSE06's were 12% off. In amorphous InGaZnO₄, ZnGa₂O₄ and ZnAl₂O₄, seven separations of O 1s from a metal's line, less the same in that metal's own oxide, were 92% (0.23 eV) off in r²SCAN, which misses that bar, though the sources themselves scatter by 0.1 to 0.3 eV. The shifts of metal–metal bonds in GaSe and InSe had the right sign and were 33% too small, but are too few for a test. No shift at a vacancy or a hydride was checked.", "series": "XPS shifts: oxygen vacancies in amorphous In–Ga–Zn oxide (In:Ga:Zn = 4:2:3)", "cell": {"name": "cell 5, site 96", "atoms_with_no_defect": "In32 Ga16 Zn24 O96", "side_Å": 12.91, "film's_density_g/cm³": 6.04}, "charge": "+2", "metals_about_the_vacant_site_in_the_perfect_film": "In2Ga", "atoms_within_4_Å_of_the_defect_or_described_below,_by_their_numbers_in_this_cell,_xyz_in_Å": "the vacant site: 0.00 0.00 0.00; In 16: -0.72 -2.18 0.45; In 19: -0.99 2.05 -0.55; O 96: 1.31 -1.75 0.91; Ga 39: 2.22 -0.15 0.89; O 162: 1.00 0.70 2.17; Zn 71: -0.95 0.33 2.43; O 76: -2.07 1.32 1.07; O 154: 2.43 -0.53 -1.21; O 106: 0.11 -2.42 -1.65; O 113: -2.36 0.72 -1.70; O 89: 0.62 2.20 -1.94; O 166: -0.84 -1.67 2.58; O 161: 0.67 3.11 0.57; O 97: -2.75 -1.73 0.34; O 99: 2.89 1.58 0.51; Zn 50: 2.07 -2.50 -1.03; In 17: 1.77 0.56 -2.91; O 121: -0.16 -0.03 -3.53; Ga 35: 2.15 2.74 -0.79; Ga 44: 1.23 2.55 2.36; In 6: -3.69 0.14 -0.15; Ga 45: -0.45 -1.81 -3.29", "atoms": [{"line": "O 1s of atom 154", "is": "the most changed O within 4 Å", "neighbours_(and_how_many_O_each_metal_has)": "Zn at 2.01 Å (5 O), In at 2.11 Å (5 O), In at 2.12 Å (5 O), Ga at 2.15 Å (5 O)", "from_the_defect_Å": 2.77, "in_the_perfect_film": "Zn at 1.93 Å (5 O), In at 2.06 Å (6 O), In at 2.07 Å (5 O)", "moved_from_there_Å": 0.25, "initial-state_shift_in_r²SCAN_eV": 0.43, "of_which_the_change_from_the_perfect_film_eV": 0.58, "shift_with_the_hole_eV": {"r²SCAN": 0.27, "LAK": 0.26, "HSE06": 0.3}}, {"line": "In 3d of atom 19", "is": "the most changed metal within 4 Å", "neighbours": "O at 2.08, 2.12, 2.13, 2.24 and 2.25 Å; nearest metal Ga at 3.19 Å", "from_the_defect_Å": 2.34, "in_the_perfect_film": "O at 2.09, 2.13, 2.18, 2.21, 2.21 and 2.40 Å; nearest metal Ga at 3.20 Å", "moved_from_there_Å": 0.29, "initial-state_shift_in_r²SCAN_eV": 0.74, "of_which_the_change_from_the_perfect_film_eV": 0.72, "shift_with_the_hole_eV": {"r²SCAN": 0.63, "LAK": 0.65, "HSE06": 0.69}}], "other_atoms_within_4_Å": {"columns": "the atom (and its neighbours), its distance from the defect in Å, its initial-state shift in r²SCAN, and the change in that from the perfect film, in eV", "rows": ["In 16 (5 O, was 6 O) 2.34 0.03 0.26", "O 96 (In2GaZn, was In2Ga2Zn) 2.37 -0.10 0.11", "Ga 39 (5 O, was 4 O) 2.39 0.46 0.47", "O 162 (Ga2Zn) 2.48 0.23 0.38", "Zn 71 (4 O) 2.63 0.00 0.30", "O 76 (In2Zn2) 2.68 0.44 0.50", "O 106 (InGaZn2) 2.93 0.33 0.10", "O 113 (In3Zn) 3.00 -0.01 0.29", "O 89 (In3Ga) 3.00 0.95 0.14", "O 166 (In2Zn2) 3.19 -0.13 0.21", "O 161 (InGa2Zn) 3.23 0.48 0.16", "O 97 (In2Ga) 3.27 0.03 0.38", "O 99 (InGa2, was In2Ga2) 3.33 0.29 -0.32", "Zn 50 (5 O) 3.40 0.00 0.08", "In 17 (5 O) 3.45 0.26 0.14", "O 121 (InGaZn) 3.53 0.16 0.01", "Ga 35 (5 O) 3.57 0.14 -0.17", "Ga 44 (4 O) 3.68 0.29 0.10", "In 6 (6 O) 3.69 0.23 0.17", "Ga 45 (4 O) 3.78 0.14 -0.07"]}, "initial-state_shifts_in_r²SCAN_of_the_cell's_95_O": {"mean_change_from_the_perfect_film_of_the_12_within_4_Å_eV": 0.21, "greatest_eV": {"here": 1.4, "at_the_same_sites_in_the_perfect_film": 1.41}, "number_over_+0.8_eV": {"here": 3, "at_the_same_sites_in_the_perfect_film": 3}}, "rough_addition_to_the_shifts_beside_the_defect_if_it_were_alone,_with_no_background_or_free_carriers,_as_a_point_charge_in_the_film's_calculated_static_permittivity_eV": 0.4, "mean_seconds_for_one_hole_on_16_vCPUs,_with_the_last_two_starting_from_r²SCAN's_orbitals": {"the start in PBEsol": 264, "r²SCAN": 542, "LAK": 694, "HSE06": 3153}, "run_times": ["r²SCAN ground state, with core levels and field gradients, in VASP, 2 runs (167 to 168 atoms): 560 to 657 s each on 16 vCPUs (AMD EPYC, Intel Xeon).", "single points with a core hole in r²SCAN, then LAK, then HSE06, in VASP, 2 runs (167 atoms): 4,307 to 5,005 s each on 16 vCPUs (AMD EPYC, Intel Xeon).", "LAK ground state, with core levels and field gradients, in VASP (167 atoms): 899 s on 16 vCPUs (Intel Xeon).", "HSE06 ground state, with core levels and field gradients, in VASP (167 atoms): 2,814 s on 16 vCPUs (AMD EPYC)."]}